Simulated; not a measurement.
{"formula": "SrMgF4", "space_group": "Cmc2_1", "property": "surface energy and band edges", "of": {"face": "(0 1 0)", "termination": "F, with SrF at 0.60 Å beneath it as cut"}, "method": {"name": "r²SCAN on a slab, with HSE06 for the band edges that are marked so", "program": "dft", "known_error": "In our tests on ten faces, ionisation energies were on average 0.4 eV off in HSE06 and 0.8 in r²SCAN, and up to 1.1 and 1.7 too low (MgO), and seven faces' affinities 0.3 and 0.4 eV off on average, and up to 0.9 and 1.2; the surface energy is untested."}, "notes": ["The band edges are the crystal's own, and leave out the face's states in the gap.", "The cut breaks 18.1 Sr–F (2.45 to 2.91 Å) bonds per nm², for the two new faces together.", "The slab is bare and stoichiometric. A learned potential (PET-OMat) chose its cut and starting positions, from which r²SCAN relaxed it, with its middle held. A reconstruction may have been missed.", "The remaining notes are on the crystal's structure and ground state.", "The gap of a halide in r²SCAN is typically 25 to 35% too narrow, by our tests."], "caution": "Some of these results are doubtful; see the notes after them.", "structure": {"cell": {"a": 3.942, "b": 14.403, "c": 5.61}, "sites": [["Sr", "4a", 0, 0.1578, 0], ["Mg", "4a", 0, 0.4156, 0.0532], ["F", "4a", 0, 0.0844, 0.5743], ["F", "4a", 0, 0.2984, 0.2457], ["F", "4a", 0, 0.3384, 0.7684], ["F", "4a", 0, 0.4659, 0.3888]], "relaxed_in": "r²SCAN", "starting_structure": "a measured one from the Crystallography Open Database", "slab": {"atoms": 36, "thickness_A": 21.6, "surface_cell": {"a": 3.94, "b": 5.61, "gamma": 90.0}}}, "values": {"surface_energy_J_per_m2": 0.46, "ionisation_energy_eV": 8.82, "electron_affinity_eV": 1.07, "ionisation_energy_hse06_eV": 9.91, "electron_affinity_hse06_eV": 0.78, "gap_at_face_eV": 7.38, "filled_surface_states_above_valence_top_eV": 0.37, "tensile_surface_stress_averaged_over_directions_N_per_m": 0.3, "outer_atoms_move_out_from_slab_middle_A": {"F": -0.06}}, "ground_state": {"method": "r²SCAN", "program": "dft", "energy_above_hull_meV_per_atom": 18, "magnetic_order": "none"}, "notes_on_the_results": {"notes": ["The gap is wider than any in our tests, so the band edges may be off by more than in those."]}, "run_times": {"this_property": ["The learned potential PET-OMat, first guess at the structure, which DFT may not use (12 atoms): 11 s on 4 vCPUs (AMD EPYC).", "The learned potential PET-OMat, screening and relaxations of candidate slabs, 4 runs (at most 128 atoms): from 59 s (1 face) to 7.6 min (14 faces) on 16 vCPUs, summing to 12 min.", "r²SCAN relaxation in a fixed cell (24 atoms, 15 k-points, cell with vacuum, 6 steps): 18 s on 4 vCPUs (AMD EPYC 9R45).", "r²SCAN relaxation in a fixed cell, 5 runs (cell with vacuum): from 23 s (36 atoms, 9 k-points, 5 steps) to 79 s (108 atoms, 6 k-points, 5 steps) on 16 vCPUs (AMD EPYC), summing to 3.5 min.", "r²SCAN single point, 9 runs: from 7 s (12 atoms, 96 k-points) to 59 s (36 atoms, 24 k-points, cell with vacuum) on 4 vCPUs (AMD EPYC), summing to 3.5 min.", "r²SCAN single point, 7 runs: from 15 s (36 atoms, 12 k-points, cell with vacuum) to 6.0 min (60 atoms, 84 k-points, cell with vacuum) on 16 vCPUs (AMD EPYC), summing to 11 min.", "r²SCAN single point with band energies, 3 runs (cell with vacuum): from 57 s (36 atoms, 24 k-points, bands at 33 k-points) to 2.8 min (108 atoms, 8 k-points, bands at 18 k-points) on 16 vCPUs (AMD EPYC), summing to 4.9 min.", "r²SCAN single point with band energies, 2 runs (12 atoms, bands at 1 k-point): 7 s (36 k-points) and 7 s (48 k-points) on 4 vCPUs (AMD EPYC).", "HSE06 single point with band energies (12 atoms, 36 k-points, bands at 3 k-points): 20 s on 16 vCPUs (AMD EPYC).", "HSE06 single point, 3 runs (cell with vacuum): from 2.0 min (24 atoms, 12 k-points) to 16 min (72 atoms, 3 k-points) on 16 vCPUs (AMD EPYC), summing to 23 min.", "Together these used 15 vCPU-hours.", "These runs were for 4 cuts of its faces together."]}}